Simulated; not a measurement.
{"material": "amorphous SiO₂/largely crystalline HfO₂ with an oxide layer of 50% Al and 50% P", "family": "dipole layers between amorphous silica and largely crystalline hafnia", "design": {"dopant": "P", "codopant": "Al", "share": 50}, "added_cations_1e14_per_cm2": {"Al": 3.63, "P": 3.63}, "method": "Learned potentials made this structure. NEP89 quenched the two films, and PET-MAD relaxed them, and then, with every mass set to 25 u, melted the middle of the stack at 5000 K, held it at 3200 K for 4.5 ps, cooled it to 1400 K in 9 ps and then to 100 K, and relaxed it. r²SCAN at 500 eV (PAW, Γ point, dipole correction) then relaxed it for up to 12 steps, towards 0.12 eV/Å. Atoms tagged 0 stayed where the potentials put them, and those tagged 2 moved as one body. The undoped stacks' and crystalline oxides' values were calculated beforehand in the DFT code, with the same PAW files. A threshold shift is the vacuum step of a blank, which is the same stack with a layer of HfO₂, less this stack's. In trials with P alone, no chain of bonds joined the silica to the hafnia in 3 of 16 cells. The shift of such a cell is that of two separate faces with the oxide between them, and not of a bonded gate stack.", "check_against_measurements": "This method missed its check: for six elements, differences between mean shifts were 0.32 V off, where 0.25 was allowed and predicting no change gives 0.44. That supports a large change's direction, and not its size. The other quantities are unchecked. Measured with Al alone, in other stacks: +40 mV for each 10¹⁴/cm² (Suarez-Segovia et al., IEEE Electron Device Letters), and +0.12 V for 0.56 nm of its oxide (Zheng et al., IEEE Transactions on Electron Devices, 2022). No measured shift was compared for P.", "limits": "There is no silicon channel, gate metal or fixed charge, and the layer was put at the interface by hand. The potentials have no explicit long-range electrostatics. PET-MAD's energies favour large dipoles more than r²SCAN's do, so it probably exaggerates differences between layers. The slab's free faces can set its gap. The melt's height is fixed by an assumed volume for each oxide, which the added thickness mostly repeats.", "note": "This is one small glass. Its step scatters from glass to glass by 0.6 to 1.2 V, depending on the layer, so only the mean of many is a prediction. A state's shares are as the DFT code divides it among the atoms, and another division would give other shares.", "zero_of_the_shifts": "The blank only adds HfO₂ to HfO₂, which should shift nothing, yet its vacuum step lies 0.26 ± 0.05 V from that of the stack with no layer, for an unknown cause. So the zero of these shifts is unsure by about that much, and those from the blank were mostly more negative than the measured ones. This layer's mean shift is negative from the blank and positive from the stack with no layer, so the calculation doesn't show which way it moves a threshold.", "threshold_shift_of_all_cells_V": {"mean": -0.025, "standard_error": 0.11, "cells": 124, "mean_from_the_stack_with_no_layer": 0.246}, "r2SCAN": {"vacuum_step_hafnia_less_silica_eV": -1.739, "slab_gap_eV": 3.762, "highest_filled_state_shares": {"O": 0.94, "Si": 0.01, "Hf": 0.03, "P": 0.0, "Al": 0.02}, "lowest_empty_state_shares": {"O": 0.39, "Si": 0.0, "Hf": 0.61, "P": 0.0, "Al": 0.0}, "threshold_shift_V": 0.322, "largest_force_left_eV_per_angstrom": 0.05, "dopants": {"Al": {"effective_coordination_number": 3.89, "oxygen_bond_angstrom": 1.753, "share_of_its_oxygens_on_Si": 0.53, "share_of_its_oxygens_on_Hf": 0.27}, "P": {"effective_coordination_number": 3.95, "oxygen_bond_angstrom": 1.533, "share_of_its_oxygens_on_Si": 0.12, "share_of_its_oxygens_on_Hf": 0.62}}, "Si_O_Si_bridges": 41, "oxygens_on_one_Si": 14, "O_O_bonds": 0}, "structure_from_the_learned_potentials": {"cell_angstrom": [10.5, 10.5, 29.0], "elements": "O O O O O O Si O O O O O Si Si O O Si O O Si O O Si Si O O O Si O Si Si O O O O O Si O O O Si O O Si Si Si O Si Si Si Si Si O O Si Si O O O O O Si O O Si O O O O O O O Hf O Hf Hf O Hf Hf Hf O Hf O O O O O O O Hf Hf O Hf Hf O O O O Hf O O O Hf O O O O Hf O O O O O Hf O O O Hf Hf Hf O Hf O O O Hf Hf O O O O O O O O O O Hf Hf O O O Hf O O O O O P O O P O O Al Al O O O O Al O P Al O O P O", "tags": "110111010000111101000011111101010110011010100010111110011111100110000001211121212222122121212111212211212112111221112111122221221122122221211122111111111111111111111111", "positions_angstrom": [[8.864, 2.058, 11.685], [4.23, 0.307, 10.543], [5.738, 10.232, 6.166], [0.17, 3.747, 13.183], [3.106, 4.968, 14.96], [6.725, 0.539, 11.112], [6.43, 6.566, 7.394], [0.384, 5.82, 11.539], [1.25, 0.537, 7.279], [0.655, 1.933, 5.158], [3.642, 8.702, 6.604], [6.142, 5.999, 8.916], [6.589, 3.642, 13.071], [5.26, 7.061, 9.868], [10.057, 1.32, 8.942], [5.868, 8.579, 10.192], [0.728, 7.141, 7.795], [2.293, 1.812, 9.277], [9.621, 7.134, 5.248], [8.644, 1.46, 8.133], [10.139, 5.967, 7.552], [3.02, 0.403, 5.486], [4.61, 4.507, 15.271], [10.242, 0.601, 14.442], [6.636, 6.807, 14.432], [6.346, 2.182, 13.646], [0.184, 8.442, 11.513], [1.089, 4.423, 11.962], [0.461, 9.756, 5.053], [8.062, 6.217, 14.027], [0.999, 1.764, 8.315], [7.777, 4.652, 13.557], [2.16, 6.698, 7.142], [1.094, 7.423, 9.353], [6.636, 3.331, 11.452], [4.944, 6.432, 6.68], [1.363, 0.512, 5.662], [7.716, 2.238, 9.262], [8.84, 6.972, 12.779], [7.773, 0.113, 7.907], [3.134, 0.423, 9.381], [8.379, 9.39, 5.736], [7.646, 2.691, 15.826], [7.14, 9.61, 6.794], [4.124, 10.233, 6.543], [3.674, 7.267, 7.315], [4.956, 9.318, 12.468], [10.28, 2.947, 6.143], [1.462, 8.523, 10.484], [10.408, 7.101, 12.416], [3.584, 8.59, 12.876], [7.452, 2.018, 10.861], [0.747, 3.105, 11.011], [0.056, 8.493, 7.199], [9.87, 8.713, 5.747], [5.517, 9.94, 11.046], [0.302, 9.685, 14.948], [2.687, 8.352, 11.563], [0.923, 4.112, 16.549], [3.627, 7.052, 13.515], [0.422, 1.127, 13.044], [9.252, 5.818, 6.196], [8.962, 2.128, 6.681], [4.928, 6.285, 11.215], [10.34, 2.412, 12.224], [9.746, 4.379, 5.552], [3.961, 7.389, 8.91], [6.796, 8.162, 7.457], [7.65, 5.815, 6.601], [4.055, 0.388, 8.037], [0.745, 3.134, 7.459], [1.94, 9.834, 9.662], [5.232, 6.536, 22.417], [8.703, 1.47, 20.388], [6.936, 0.833, 14.978], [8.97, 5.595, 18.845], [5.231, 2.652, 23.89], [6.77, 7.934, 19.815], [3.481, 3.948, 23.52], [3.593, 7.944, 19.828], [1.732, 2.652, 23.892], [6.983, 9.199, 23.518], [10.482, 0.169, 22.132], [6.982, 2.698, 21.936], [6.643, 8.326, 17.178], [5.234, 7.904, 23.888], [5.231, 10.344, 23.942], [2.467, 9.72, 16.745], [3.48, 2.697, 21.935], [10.373, 7.912, 15.831], [3.482, 9.198, 23.518], [0.06, 9.846, 18.675], [6.979, 3.948, 23.52], [10.204, 2.693, 19.715], [5.168, 9.061, 19.559], [8.533, 4.091, 20.097], [3.482, 0.17, 22.128], [3.182, 4.205, 18.516], [8.73, 6.534, 22.418], [10.485, 7.949, 21.931], [2.143, 9.344, 19.871], [1.682, 1.69, 20.173], [10.482, 9.196, 23.519], [0.322, 4.543, 19.111], [3.483, 5.421, 22.131], [8.678, 0.541, 14.221], [5.326, 1.484, 20.298], [1.731, 6.534, 22.416], [7.934, 9.372, 18.97], [1.618, 6.854, 16.237], [2.635, 4.724, 12.204], [8.732, 7.903, 23.889], [8.731, 10.345, 23.947], [7.018, 2.62, 19.844], [10.43, 6.997, 18.094], [5.266, 5.447, 16.401], [10.483, 2.696, 21.938], [1.788, 0.249, 18.506], [0.186, 8.22, 19.781], [3.717, 2.677, 19.811], [8.944, 9.057, 16.691], [5.233, 1.285, 22.417], [3.483, 7.947, 21.933], [1.731, 5.094, 23.943], [5.231, 5.094, 23.945], [5.14, 5.324, 18.447], [1.732, 1.284, 22.42], [8.733, 2.653, 23.893], [7.0, 6.222, 18.705], [5.301, 3.957, 19.972], [8.728, 5.094, 23.946], [6.98, 5.42, 22.13], [1.673, 6.787, 20.132], [6.985, 7.949, 21.932], [1.731, 7.902, 23.887], [6.984, 0.172, 22.13], [1.733, 10.344, 23.945], [1.732, 5.611, 17.985], [10.481, 3.948, 23.522], [2.958, 9.43, 14.19], [5.138, 6.608, 20.324], [8.875, 7.116, 20.268], [8.734, 1.286, 22.421], [10.479, 5.42, 22.132], [7.172, 0.322, 17.046], [2.219, 2.046, 15.881], [0.828, 7.106, 13.811], [3.561, 1.44, 18.185], [7.866, 3.306, 17.148], [4.323, 8.271, 15.871], [10.358, 1.921, 15.533], [3.545, 9.555, 15.659], [8.613, 2.405, 18.178], [3.533, 6.695, 18.245], [3.823, 1.809, 16.486], [4.098, 5.572, 12.523], [0.706, 2.005, 17.867], [4.408, 0.336, 15.704], [5.195, 4.537, 13.592], [6.476, 9.504, 14.68], [6.08, 8.054, 15.484], [4.784, 3.006, 15.781], [7.687, 9.452, 17.447], [2.285, 6.452, 14.651], [6.521, 3.506, 17.955], [9.097, 6.563, 15.252], [0.914, 2.609, 16.418], [8.576, 4.655, 17.085]]}, "structure_after_r2SCAN": {"cell_angstrom": [10.5, 10.5, 29.0], "elements": "O O O O O O Si O O O O O Si Si O O Si O O Si O O Si Si O O O Si O Si Si O O O O O Si O O O Si O O Si Si Si O Si Si Si Si Si O O Si Si O O O O O Si O O Si O O O O O O O Hf O Hf Hf O Hf Hf Hf O Hf O O O O O O O Hf Hf O Hf Hf O O O O Hf O O O Hf O O O O Hf O O O O O Hf O O O Hf Hf Hf O Hf O O O Hf Hf O O O O O O O O O O Hf Hf O O O Hf O O O O O P O O P O O Al Al O O O O Al O P Al O O P O", "tags": "110111010000111101000011111101010110011010100010111110011111100110000001211121212222122121212111212211212112111221112111122221221122122221211122111111111111111111111111", "positions_angstrom": [[8.796, 2.042, 11.652], [4.2, 0.256, 10.545], [5.738, 10.232, 6.166], [0.144, 3.69, 13.091], [3.048, 4.821, 14.883], [6.701, 0.492, 11.057], [6.43, 6.566, 7.394], [0.339, 5.746, 11.403], [1.25, 0.537, 7.279], [0.655, 1.933, 5.158], [3.642, 8.702, 6.604], [6.142, 5.999, 8.916], [6.524, 3.527, 12.985], [5.257, 7.044, 9.854], [10.055, 1.312, 8.938], [5.877, 8.548, 10.169], [0.728, 7.141, 7.795], [2.297, 1.802, 9.272], [9.621, 7.134, 5.248], [8.644, 1.46, 8.133], [10.139, 5.967, 7.552], [3.02, 0.403, 5.486], [4.558, 4.365, 15.158], [10.199, 0.462, 14.277], [6.559, 6.684, 14.254], [6.284, 2.056, 13.532], [0.135, 8.391, 11.476], [1.041, 4.357, 11.85], [0.461, 9.756, 5.053], [7.998, 6.095, 13.899], [0.999, 1.764, 8.315], [7.722, 4.518, 13.474], [2.16, 6.698, 7.142], [1.082, 7.406, 9.344], [6.546, 3.271, 11.366], [4.944, 6.432, 6.68], [1.363, 0.512, 5.662], [7.696, 2.242, 9.226], [8.785, 6.837, 12.651], [7.773, 0.113, 7.907], [3.119, 0.404, 9.373], [8.379, 9.39, 5.736], [7.63, 2.528, 15.673], [7.14, 9.61, 6.794], [4.124, 10.233, 6.543], [3.674, 7.267, 7.315], [4.917, 9.228, 12.426], [10.28, 2.947, 6.143], [1.426, 8.509, 10.465], [10.352, 7.005, 12.302], [3.557, 8.472, 12.814], [7.402, 1.977, 10.806], [0.684, 3.044, 10.907], [0.056, 8.493, 7.199], [9.87, 8.713, 5.747], [5.495, 9.89, 11.024], [0.262, 9.541, 14.769], [2.651, 8.266, 11.514], [0.878, 3.931, 16.408], [3.575, 6.927, 13.442], [0.385, 1.048, 12.906], [9.252, 5.818, 6.196], [8.962, 2.128, 6.681], [4.918, 6.25, 11.186], [10.295, 2.36, 12.137], [9.746, 4.379, 5.552], [3.961, 7.389, 8.91], [6.796, 8.162, 7.457], [7.65, 5.815, 6.601], [4.055, 0.388, 8.037], [0.745, 3.134, 7.459], [1.909, 9.83, 9.664], [5.207, 6.338, 22.262], [8.676, 1.285, 20.233], [6.906, 0.686, 14.843], [8.94, 5.411, 18.7], [5.206, 2.454, 23.735], [6.748, 7.754, 19.648], [3.456, 3.75, 23.365], [3.57, 7.743, 19.672], [1.707, 2.455, 23.737], [6.958, 9.001, 23.362], [10.457, -0.029, 21.976], [6.956, 2.5, 21.78], [6.66, 8.152, 17.035], [5.209, 7.706, 23.733], [5.206, 10.147, 23.787], [2.426, 9.549, 16.635], [3.455, 2.5, 21.78], [10.332, 7.775, 15.686], [3.457, 9.001, 23.362], [0.03, 9.677, 18.558], [6.954, 3.75, 23.365], [10.174, 2.51, 19.562], [5.14, 8.861, 19.397], [8.505, 3.904, 19.95], [3.457, -0.028, 21.973], [3.156, 4.011, 18.367], [8.705, 6.337, 22.263], [10.46, 7.751, 21.776], [2.122, 9.139, 19.715], [1.661, 1.497, 20.034], [10.457, 8.998, 23.364], [0.29, 4.356, 18.964], [3.458, 5.223, 21.976], [8.634, 0.408, 14.053], [5.303, 1.293, 20.141], [1.706, 6.336, 22.26], [7.912, 9.205, 18.833], [1.563, 6.697, 16.109], [2.587, 4.656, 12.104], [8.707, 7.706, 23.734], [8.706, 10.147, 23.792], [6.992, 2.426, 19.682], [10.39, 6.821, 17.958], [5.254, 5.303, 16.265], [10.458, 2.498, 21.783], [1.76, 0.064, 18.382], [0.162, 8.03, 19.637], [3.693, 2.49, 19.663], [8.941, 8.955, 16.557], [5.208, 1.087, 22.262], [3.458, 7.75, 21.778], [1.706, 4.896, 23.788], [5.206, 4.896, 23.789], [5.114, 5.133, 18.306], [1.707, 1.087, 22.264], [8.708, 2.456, 23.738], [6.97, 6.04, 18.556], [5.28, 3.765, 19.827], [8.703, 4.896, 23.791], [6.955, 5.223, 21.975], [1.649, 6.584, 19.986], [6.96, 7.751, 21.777], [1.706, 7.705, 23.732], [6.959, -0.025, 21.975], [1.708, 10.146, 23.79], [1.704, 5.419, 17.833], [10.456, 3.75, 23.367], [2.906, 9.297, 14.114], [5.115, 6.415, 20.169], [8.845, 6.919, 20.126], [8.709, 1.088, 22.266], [10.454, 5.223, 21.977], [7.123, 0.166, 16.919], [2.188, 1.872, 15.738], [0.761, 6.959, 13.703], [3.531, 1.263, 18.045], [7.836, 3.137, 16.999], [4.312, 8.135, 15.769], [10.32, 1.756, 15.392], [3.52, 9.407, 15.564], [8.588, 2.232, 18.02], [3.499, 6.496, 18.094], [3.787, 1.659, 16.357], [4.063, 5.475, 12.429], [0.678, 1.821, 17.722], [4.377, 0.187, 15.593], [5.128, 4.41, 13.495], [6.466, 9.356, 14.569], [6.054, 7.906, 15.357], [4.739, 2.867, 15.669], [7.671, 9.305, 17.308], [2.216, 6.287, 14.527], [6.485, 3.32, 17.797], [9.009, 6.459, 15.139], [0.883, 2.428, 16.278], [8.537, 4.487, 16.938]]}, "run_times": ["melt and quench of 2 cells with the learned potential PET-MAD, 64 runs (168 atoms): 2,604 to 7,128 s each on 4 vCPUs (AMD EPYC, Intel Xeon).", "r²SCAN relaxation, 127 runs (168 atoms): 114 to 1,436 s each on 16 vCPUs (AMD EPYC, Intel Xeon).", "HSE06 single point, 4 runs (168 atoms): 409 to 771 s each on 16 vCPUs (AMD EPYC, Intel Xeon)."]}